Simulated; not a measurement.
{"formula": "C2H3Cl3", "space_group": "P2_1/c", "property": "effective masses", "method": {"name": "r²SCAN+rVV10 without spin–orbit coupling or phonons, as the bare bands' conductivity masses, averaged over each edge's carriers at 300 K", "program": "The DFT code and BoltzTraP2 26.3.1"}, "notes": ["A carrier's mass is the harmonic mean over directions.", "The distance to the next band is the least at one k-point, among the states within 0.1 eV of the edge.", "Coordinates of k are in the reciprocal axes of the conventional cell.", "The remaining notes are on the crystal's structure and ground state.", "In a crystal of molecules, the gap in r²SCAN+rVV10 was typically 35 to 45% narrower than by G₀W₀ in our tests."], "caution": "Some of these results are doubtful; see the notes after them.", "structure": {"cell": {"a": 5.082, "b": 8.354, "c": 11.279, "beta": 92.12}, "sites": [["C", "4e", 0.2263, 0.2438, 0.3094], ["C", "4e", 0.2649, 0.2444, 0.1775], ["H", "4e", 0.0515, 0.1766, 0.3316], ["H", "4e", 0.2136, 0.1336, 0.8415], ["H", "4e", 0.4394, 0.1901, 0.6528], ["Cl", "4e", 0.0126, 0.6554, 0.8906], ["Cl", "4e", 0.2909, 0.0478, 0.1184], ["Cl", "4e", 0.4973, 0.653, 0.114]], "relaxed_in": "r²SCAN+rVV10", "starting_structure": "a measured one from the Crystallography Open Database"}, "values": {"electron_mass_mₑ": 1.2, "electron_masses_by_direction_mₑ": {"at 15° from [101]": 0.46, "along b": 5.8, "at 27° from [10−1]": 17}, "electron_density_of_states_mass_mₑ": 3.9, "effective_density_of_conduction_states_at_300_K_per_cm3": 1.9e+20, "conduction_bottom_at": "Γ", "distance_to_the_next_conduction_band_eV": 0.0, "hole_mass_mₑ": 5.4, "hole_masses_by_direction_mₑ": {"at 26° from a": 3.0, "at 3° from [101]": 8.8, "along b": 9.6}, "hole_density_of_states_mass_mₑ": 8.3, "effective_density_of_valence_states_at_300_K_per_cm3": 6e+20, "valence_top_at": "zone-boundary point k = (0.5, 0, 0)", "distance_to_the_next_valence_band_eV": 0.0}, "ground_state": {"method": "r²SCAN+rVV10", "program": "dft", "energy_above_hull_meV_per_atom": 145, "magnetic_order": "none"}, "notes_on_the_results": {"on_the_method": {"known_error": "We have no test on crystals of molecules or on bands as narrow as its holes', whose masses depend strongly on the functional, and whose real carriers often hop as small polarons."}}, "run_times": {"this_property": ["r²SCAN+rVV10 single point with band energies, 6 runs (32 atoms, 24 k-points): from 6 s (bands at 19 k-points) to 27 s (bands at 320 k-points) on 16 vCPUs (AMD EPYC), summing to 1.7 min.", "BoltzTraP2, band interpolation and Boltzmann transport (32 atoms, 13 bands, 538 irreducible k-points): 17 s on 4 vCPUs (Intel Xeon).", "Together these used 28 vCPU-minutes."]}}